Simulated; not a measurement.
{"subject": "Diffusion of one Mo adatom on one layer of pseudomorphic Ir on Rh(111)", "series": ["Adatoms on one layer of pseudomorphic Ir on Rh(111), in which the adatom changes", "Mo adatoms on Rh(111), with a pseudomorphic cap beneath them, in which the cap changes"], "substrate": "The cell has Ir₁₆Rh₄₈ and one adatom, in 10.69 × 10.69 Å at 60°, and is 22.1 Å high. It was cut from the fcc crystal (a = 3.780 Å in PBEsol), with close-packed rows along x, and its lowest 32 atoms are held. The added element's arrangement is a chosen model, begun on the sites that continue the metal's own stacking, and wasn't compared with others, such as mixed, clustered or misfitted ones. The clean slab was relaxed in each semilocal method, also from one random shake, which found nothing lower by over 0.02 eV. No other reconstruction was tried, whatever the real face does.", "method": {"PBEsol": "Plane-wave PAW in the DFT code, with a cutoff of 420 eV (the middle of a smooth one), 3 × 3 k-points centred on Γ, Gaussian smearing of 0.15 eV extrapolated to zero, and a dipole correction. Sites and saddles were run without spin, unless a test of each found a lower magnetic state. Each site and saddle is converged to 0.03 eV/Å on DFT's own forces, and each saddle's DFT curvature along its path is negative or nearly zero, unless a doubt says otherwise. Forces had an SCF tolerance of 1e-6 eV an atom, which is looser than the default. Each energy had the default, and the program's search for lower electronic states. In a magnetic slab that search keeps the order of the slab's moments.", "r²SCAN+rVV10": "Converged in the same way at its own lattice constant (+0.2%), with a cutoff of 570 eV. Its points began at PBEsol's, and it had no search of its own for other sites or paths.", "RPBE": "Converged in the same way at its own lattice constant (+1.9%), with a cutoff of 420 eV. Its points began at PBEsol's, and it had no search of its own for other sites or paths.", "search": "The learned potential PET-MAD-S v1.6.0 and then PET-OMAD-S v1.0.0, corrected to this case's 12 PBEsol points, proposed the structures. From 6 unlike places it found 2 sites and traced 2 paths between sites, and 4 exchanges with one surface atom, of which DFT followed the lowest if it came within about 0.6 eV of the hops. Every energy here is DFT's, but which sites a saddle joins, and the stability of each point in other directions, rest on that corrected potential. An exchange that DFT didn't follow can still end far below the adatom's lowest site.", "left_out": "The energies have no zero-point or thermal part, and no spin–orbit coupling. The cell is neutral, and the surface has no defects but those named."}, "known_errors": ["No measurement on a strained, capped, alloyed or partly covered metal was compared. Against 87 measured barriers on flat faces, mostly of metals, r²SCAN+rVV10's median error is 26% (0.08 eV), more often too high than too low, which misses our mark of 20%. Between cases that share an adatom or a substrate and differ by over 0.1 eV, it has the right order in 169 of 186 pairs, with a mean error of 47% of the mean difference. The measurements have errors too, and those of different laboratories sometimes differ severalfold. On the 67 that all three have, the median errors are 25% in r²SCAN+rVV10, 26% in PBEsol and 19% in RPBE.", "Against 26 measured adsorption energies of metal atoms, nearly all on metals, r²SCAN+rVV10's median error is 26% (0.53 eV; always guessing the measured median gives 15%), and it binds too strongly in 21. That misses our mark of 10%.", "A harder search from other starts, begun on another potential, was made for 24 random cases of this sort. It changed none of 31 barriers by over 0.03 eV, and 2 more had a value in only one of the searches. Rearranged structures are only met by chance, and it met one over 0.1 eV below the usual search's lowest in 1 of those cases. In one its lowest site was 1.6 eV (20%) higher.", "In 15 random cases on flat metals, two more layers with a finer k-mesh and more vacuum changed barriers by a mean of 0.01 eV (2% of their mean size) and at most 0.03 eV, and adsorption energies by a mean of 0.04 eV (1% or less of their mean size) and at most 0.14 eV. In 1 case the larger cell gave no barrier. In one more the two cells' lowest sites were unlike structures, 2.8 eV apart.", "In 11 random cases on flat metals, a wider cell changed barriers by a mean of 0.01 eV (3% of their mean size) and at most 0.07 eV, and adsorption energies by a mean of 0.04 eV (1% of their mean size) and at most 0.11 eV. In one more the two cells' lowest sites were unlike structures, 1.1 eV apart."], "meanings": "An adsorption energy is from the clean slab and the free atom, and is negative where the atom binds. A barrier for hopping is the highest saddle on the lowest route that was found from the adatom's lowest site to a copy of it, less that site's energy. A structure counts as rearranged, and not as a site, if an atom of the slab has left its place, or if the adatom lies over 2 Å below where it would touch the slab from above (by covalent radii).", "doubts": ["Some of these results are doubtful; see the notes after them."], "energies_eV": {"barrier for hopping, in the easiest direction": {"PBEsol": 0.535, "r²SCAN+rVV10": 0.533, "RPBE": 0.52}, "adsorption energy": {"PBEsol": -5.894, "r²SCAN+rVV10": -4.952, "RPBE": -4.791}}, "agreement_between_methods": ["The barrier for hopping spans 0.015 eV among these 3 methods, or 3% of their mean size.", "The adsorption energy spans 1.103 eV among these 3 methods, or 21% of their mean size.", "They agree on the sign of each energy that more than one of them gives."], "rates_per_second": {"about": "At 25, 100, 250 and 400 °C, for crossing one copy of that saddle from the site that its barrier counts from, by transition-state theory with no tunnelling or recrossing. Every method takes PBEsol's prefactors, which treat the adatom alone, on a held slab, as a quantum harmonic oscillator. The prefactors haven't been checked against measurements, and an error of 0.1 eV in a barrier changes a rate 49-fold at 25 °C and 5.6-fold at 400 °C.", "hopping, in the easiest direction": {"prefactor": "3.8e12, 3.8e12, 3.8e12, 3.8e12 (from vibrations of 4.3, 4.3 and 8.2 THz at the site, and 5.0 and 8.0 THz across the saddle)", "PBEsol": "3.5e3, 2.3e5, 2.7e7, 3.7e8", "r²SCAN+rVV10": "3.7e3, 2.4e5, 2.8e7, 3.9e8", "RPBE": "6.2e3, 3.6e5, 3.7e7, 4.8e8", "fastest_over_slowest": "1.8, 1.6, 1.4, 1.3"}}, "routes_in_PBEsol": {"barrier for hopping, in the easiest direction": "Routes of this height span the whole plane. On the corrected potential one of them has 2 moves, of 1.5 and 1.5 Å, and advances by (1.3, 2.3) Å."}, "sites_and_saddles_in_PBEsol": {"lowest site": {"place": "an hcp hollow (above an atom of the second layer)", "nearest_neighbours_A": "3 Ir at 2.34", "height_over_the_clean_slab's_outermost_atom_A": 1.76, "most_displaced_atom_of_the_slab": "Ir, by 0.17 Å", "adatom's_Bader_charge_e": 0.77, "adatom's_Hirshfeld_moment_muB": 0.0, "change_in_the_work_function_eV": -1.07, "atoms_around_the_adatom_A": "Mo 0.00 0.00 0.00; Ir 0.00 -1.66 -1.64; Ir -1.44 0.83 -1.64; Ir 1.44 0.83 -1.64; Ir -2.70 -1.56 -1.76; Ir 2.70 -1.56 -1.76; Ir 0.00 3.12 -1.76; Rh 0.00 0.00 -3.90"}, "saddle of the hop": {"energy_over_the_lowest_site_eV": 0.535, "place": "a bridge", "nearest_neighbours_A": "2 Ir at 2.28", "height_over_the_clean_slab's_outermost_atom_A": 1.78, "most_displaced_atom_of_the_slab": "Ir, by 0.17 Å", "adatom's_Bader_charge_e": 0.76, "adatom's_Hirshfeld_moment_muB": 0.0, "change_in_the_work_function_eV": -1.07, "adatom's_rough_share_of_the_motion_along_the_path": 0.87, "atoms_around_the_adatom_A": "Mo 0.00 0.00 0.00; Ir 0.69 1.33 -1.72; Ir -0.80 -1.26 -1.72; Ir 1.93 -1.11 -1.61; Ir -2.08 1.20 -1.67; Ir 3.31 1.22 -1.77; Ir 0.60 -3.48 -1.77; Rh -0.74 0.43 -3.92; Ir -0.75 3.55 -1.78; Ir -3.44 -1.12 -1.78"}, "other site 1": {"energy_over_the_lowest_site_eV": 0.213, "place": "an fcc hollow (above no atom of the second layer)", "nearest_neighbours_A": "3 Ir at 2.34", "height_over_the_clean_slab's_outermost_atom_A": 1.82, "most_displaced_atom_of_the_slab": "Ir, by 0.20 Å", "adatom's_Bader_charge_e": 0.77, "adatom's_Hirshfeld_moment_muB": 0.0, "change_in_the_work_function_eV": -1.07, "atoms_around_the_adatom_A": "Mo 0.00 0.00 0.00; Ir 0.00 1.65 -1.66; Ir 1.43 -0.82 -1.66; Ir -1.43 -0.82 -1.66; Ir 2.70 1.56 -1.82; Ir 0.00 -3.12 -1.82; Ir -2.71 1.56 -1.82"}}, "clean_surface": {"work_function_eV": {"PBEsol": 5.62, "r²SCAN+rVV10": 5.64, "RPBE": 5.36}, "top_layer's_d_band_centre_from_the_Fermi_level_eV": {"PBEsol": {"Ir": -2.26}}, "largest_Hirshfeld_moment_of_an_atom_muB": {"PBEsol": 0.0, "r²SCAN+rVV10": 0.35, "RPBE": 0.0}}, "free_atom": {"moment_muB": {"PBEsol": 6.0, "r²SCAN+rVV10": 6.0, "RPBE": 6.0}}, "notes_on_the_results": {"doubts": ["For the lowest site, saddle of the hop, other site 1 and clean slab, the program warned in r²SCAN+rVV10 that it couldn't confirm the electronic state as the lowest.", "The clean slab is magnetic in r²SCAN+rVV10 (up to 0.35 μB on an atom), but not in PBEsol and RPBE. That magnetism may be an error of the functional, which its values then carry."]}, "run_times": ["r²SCAN+rVV10 relaxation of a bulk metal in the DFT code (1 atoms): 9 s on 8 vCPUs (AMD EPYC).", "r²SCAN+rVV10 relaxation of a clean slab (64 atoms): 2,018 s on 16 vCPUs (AMD EPYC).", "PBEsol relaxation of a bulk metal in the DFT code (1 atoms): 8 s on 8 vCPUs (AMD EPYC).", "PBEsol relaxation of a clean slab, 2 runs (64 atoms): 39 to 320 s each on 16 vCPUs (AMD EPYC).", "search for sites and paths on the learned potential PET-MAD-S v1.6.0 (65 atoms): 245 s on 8 vCPUs (AMD EPYC).", "PBEsol single points that steer the search in the DFT code, 2 runs (65 atoms): 100 to 131 s each on 16 vCPUs (AMD EPYC, AMD EPYC 9R45).", "search for sites and paths on the learned potential PET-OMAD-S v1.0.0, corrected to the DFT points so far, 2 runs (65 atoms): 89 to 113 s each on 8 vCPUs (AMD EPYC, Intel Xeon).", "PBEsol points that settle a minimum, and its search for lower states, in the DFT code, 2 runs (65 atoms): 410 to 500 s each on 16 vCPUs (AMD EPYC 9755, Intel Xeon).", "PBEsol points that settle a saddle, and its search for lower states, in the DFT code (65 atoms): 590 s on 16 vCPUs (Intel Xeon).", "PBEsol single point of a clean slab, with the search for lower states, in the DFT code (64 atoms): 293 s on 16 vCPUs (AMD EPYC).", "PBEsol states of a free atom in the DFT code (1 atoms): 10 s on 8 vCPUs (AMD EPYC).", "PBEsol single points for the adatom's vibrations in the DFT code, 2 runs (65 atoms): 187 to 410 s each on 16 vCPUs (Intel Xeon, Intel Xeon 6975P-C).", "r²SCAN+rVV10 single point of a clean slab, with the search for lower states, in the DFT code (64 atoms): 1,140 s on 16 vCPUs (AMD EPYC).", "r²SCAN+rVV10 states of a free atom in the DFT code (1 atoms): 34 s on 8 vCPUs (AMD EPYC).", "r²SCAN+rVV10 points that settle a minimum, and its search for lower states, in the DFT code, 2 runs (65 atoms): 1,937 to 2,699 s each on 16 vCPUs (Intel Xeon, Intel Xeon 6975P-C).", "r²SCAN+rVV10 points that settle a saddle, and its search for lower states, in the DFT code (65 atoms): 1,676 s on 16 vCPUs (AMD EPYC).", "RPBE relaxation of a bulk metal in the DFT code (1 atoms): 8 s on 8 vCPUs (AMD EPYC).", "RPBE relaxation of a clean slab, 2 runs (64 atoms): 64 to 472 s each on 16 vCPUs (AMD EPYC).", "RPBE single point of a clean slab, with the search for lower states, in the DFT code (64 atoms): 372 s on 16 vCPUs (AMD EPYC).", "RPBE states of a free atom in the DFT code (1 atoms): 9 s on 8 vCPUs (AMD EPYC).", "RPBE points that settle a minimum, and its search for lower states, in the DFT code, 2 runs (65 atoms): 295 to 556 s each on 16 vCPUs (AMD EPYC, AMD EPYC 9755).", "RPBE points that settle a saddle, and its search for lower states, in the DFT code (65 atoms): 546 s on 16 vCPUs (Intel Xeon 6975P-C)."]}